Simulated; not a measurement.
{"formula": "ScVTe2O8", "space_group": "P2_1/c", "property": "point defect", "of": {"defect": "Zr on Sc's site"}, "method": {"name": "HSE06 supercell at one k-point, with the atoms held where r²SCAN+rVV10 left them after a search in PBEsol, and corrected for its size", "program": "VASP 6.6.1, with our DFT code for the band gap and the permittivities, and pydefect 0.10.1 for the correction"}, "notes": ["Charges from +1 to −1 were calculated, in a supercell of 96 atoms whose images lie 9.3 Å apart. There, at one mean-value k-point, away from Γ, VASP relaxed twelve defect structures with PBEsol, and then, with r²SCAN+rVV10, the best at each charge that the defect held. A relaxation stops, often at its first step in the second functional, once it is predicted to gain under 4 meV more in the first or 8 meV in the second, and that gain is counted. One that runs out of steps may have up to 50 meV left. The size correction (after Kumagai and Oba) uses a static permittivity of 14 to 26 by axis.", "Only the nearest neighbours are listed, so longer bonds may be left out.", "In such a compound of V, HSE06's gap may be too wide as well as too narrow, and the levels' depths err with it.", "The remaining notes are on the crystal's structure and ground state.", "In our tests on thirteen oxides of pentavalent V, the gap in r²SCAN was from 13% narrower than the measured one to 30% wider, and more often wider."], "caution": "Some of these results are doubtful; see the notes after them.", "structure": {"cell": {"a": 7.786, "b": 5.072, "c": 17.851, "beta": 112.03}, "sites": [["Sc", "4e", 0.0205, 0.2278, 0.1745], ["V", "4e", 0.2891, 0.2091, 0.4273], ["Te", "4e", 0.2059, 0.6551, 0.0663], ["Te", "4e", 0.3505, 0.7389, 0.2798], ["O", "4e", 0.0309, 0.0986, 0.5708], ["O", "4e", 0.1043, 0.0877, 0.904], ["O", "4e", 0.1152, 0.5641, 0.2521], ["O", "4e", 0.2426, 0.5656, 0.8614], ["O", "4e", 0.2621, 0.0359, 0.2156], ["O", "4e", 0.3424, 0.0926, 0.5295], ["O", "4e", 0.3633, 0.5705, 0.1763], ["O", "4e", 0.46, 0.1262, 0.919]], "relaxed_in": "r²SCAN+rVV10", "starting_structure": "a calculated one from the Materials Project"}, "values": {"host_band_gap_eV": 4.0, "stable_charges": [1, 0], "further_charges_may_be_stable": true, "transition_levels": [{"charges": "+1/0", "above_valence_band_eV": 2.89, "below_conduction_band_eV": 1.1}]}, "ground_state": {"method": "r²SCAN+rVV10", "program": "our DFT code", "energy_above_hull_meV_per_atom": 0, "magnetic_order": "none"}, "notes_on_the_results": {"notes": ["VASP then ran HSE06 on two of the defect's structures and on the perfect cell, with the atoms held. Those are the states that were stable in r²SCAN or might become so, with any other spin that lay lowest in PBEsol but that neither of the two could hold, and the hybrid hasn't tested any other charge. The valence-band top is the perfect cell's highest level, moved by r²SCAN's step from its k-point to the true top, and the gap of 4.0 eV is HSE06's by our DFT code. These values leave out spin–orbit coupling, which hardly changes the ground state's gap.", "As the Fermi level rises through the gap, the defect's charge goes from +1 to 0. (+1/0) lies 2.89 eV above the valence-band top and 1.10 eV below the conduction-band bottom. No negative state was found to be stable in the gap.", "Counting from the valence-band top, the study from r²SCAN+rVV10's energies, in the same gap, has (+1/0) at 3.19 eV.", "At a charge of +1, it has 7 O at 1.99 to 2.41 Å, where Sc had 6 O at 2.00 to 2.17 Å. At a charge of 0, with one unpaired electron and 88% of the atoms' spin on one V, it has 7 O at 2.02 to 2.41 Å, where Sc had 6 O at 2.00 to 2.17 Å.", "Where Zr has a partly filled d or f shell, its levels are less sure, since its structures and spins come from semilocal functionals, and a hybrid too can misplace such a shell. At a charge of −1 the extra electrons spread widely from each of the search's usual starting structures that settled in PBEsol, whose conduction band lies too low. So four distorted starting structures were relaxed again at a k-point where that band lies 0.06 eV higher. None gave a settled structure with those electrons localised in the gap. A DX centre isn't ruled out."], "on_the_method": {"known_error": "Twenty donors' levels were 0.13 eV from measured ones on average, but the eight deeper than 0.1 eV were 0.3 off and the worst 1.2."}}, "run_times": {"this_property": ["Our DFT code, r²SCAN single point, 2 runs (48 atoms): 14 s (18 k-points) and 27 s (70 k-points) on 16 vCPUs (AMD EPYC).", "Our DFT code, r²SCAN single point with band energies, 3 runs (48 atoms, 18 k-points): from 30 s (bands at 42 k-points) to 32 s (bands at 33 k-points) on 16 vCPUs (AMD EPYC), summing to 92 s.", "Our DFT code, HSE06 single point with band energies (48 atoms, 8 k-points, bands at 4 k-points): 4.1 min on 16 vCPUs (AMD EPYC).", "Our DFT code, r²SCAN single point with band energies (48 atoms, 32 k-points, bands at 4 k-points): 28 s on 16 vCPUs (Intel Xeon).", "Our DFT code, r²SCAN DFPT Γ-point phonons, permittivity and Born charges with their ground state (48 atoms, 18 k-points, further k-points of its own for the field's response): 5.2 min on 16 vCPUs (Intel Xeon).", "pydefect, finite-size charge corrections, 11 runs: 2 to 3 s each on 4 vCPUs (AMD EPYC), summing to 30 s.", "Its runs, timed or not, include those on the perfect crystal, and the semilocal search for the defect's structures."]}}